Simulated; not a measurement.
{"formula": "LiAg2RhBr6", "space_group": "R3", "property": "orbital make-up of the electronic states", "method": {"name": "r²SCAN+rVV10, with Löwdin's projections of the states", "program": "our DFT code", "known_error": "In our tests on 61 crystals, our DFT code and VASP agreed within 0.05 eV on a centre and 1 point on a share nine times in ten, but another choice of orbitals often changes a share by 10 to 60% of itself, and typically moves a centre by 0.1 eV, or by 0.3 for an early metal's d and 0.7 for a metal's p."}, "notes": ["Our DFT code projects the states on free atoms' orbitals, made orthogonal by Löwdin's method, and our own script averages over energy, so counts and shares are approximate.", "A shell's centre is the mean energy of the middle 80% of its filled states, over all its element's atoms, and its marks are the means around their 10% and 90% points. Its count includes its share of the bonds, so a formally empty shell has one too.", "Energies are from the valence-band top, and states are counted down to −12 eV, or −17 for Br 4p. A shell may have gaps between its marks, so its centre is a mean and needn't be a level. Weight in a distant band can pull a mark far out, and the centre too.", "The shares of the highest filled and the lowest empty state are means over any states that are degenerate with them. Those within 0.3 eV can differ, since a flatter band nearby can outweigh that state.", "The rest of the states lies in shells that aren't named, such as most elements' outer s, or in no orbital, as between the atoms. Most metals' empty p shells aren't projected on, so their neighbours' counts and shares take in part of that weight.", "These states are calculated without spin–orbit coupling, which would split Br 4p.", "The remaining notes are on the crystal's structure and ground state.", "r²SCAN+rVV10 puts Cu's and Ag's filled d levels too high, so such a compound's gap is typically 1 to 2 eV too narrow, and can close."], "values": {"filled_shells": {"Ag 4d": {"electrons_per_atom": 9.9, "centre_eV": -2.47, "lower_mark_eV": -4.0, "upper_mark_eV": -0.9}, "Rh 4d": {"electrons_per_atom": 7.8, "centre_eV": -2.39, "lower_mark_eV": -4.6, "upper_mark_eV": -0.7}, "Br 4p": {"electrons_per_atom": 5.4, "centre_eV": -2.91, "lower_mark_eV": -4.7, "upper_mark_eV": -0.8}}, "shares_within_0.3_eV_of_the_valence_band_top_percent": {"Br 4p": 55, "Ag 4d": 34, "Rh 4d": 10, "the rest": 1}, "shares_within_0.3_eV_of_the_conduction_band_bottom_percent": {"Rh 4d": 47, "Br 4p": 45, "Ag 4d": 1, "the rest": 6}, "shares_of_the_highest_filled_state_percent": {"Br 4p": 57, "Ag 4d": 34, "Rh 4d": 8, "the rest": 1}, "shares_of_the_lowest_empty_state_percent": {"Rh 4d": 48, "Br 4p": 42, "Ag 4d": 1, "the rest": 8}}, "structure": {"cell": {"a": 6.75, "c": 19.089}, "sites": [["Li", "3a", 0, 0, 0], ["Ag", "3a", 0, 0, 0.1575], ["Ag", "3a", 0, 0, 0.6634], ["Rh", "3a", 0, 0, 0.3417], ["Br", "9b", 0.0273, 0.3687, 0.0842], ["Br", "9b", 0.044, 0.6885, 0.9304]], "relaxed_in": "r²SCAN+rVV10", "starting_structure": "a calculated one from the Alexandria database"}, "ground_state": {"method": "r²SCAN+rVV10", "program": "our DFT code", "energy_above_hull_meV_per_atom": 39, "magnetic_order": "none"}, "run_times": {"this_property": ["Our DFT code, r²SCAN+rVV10 single point with density of states (10 atoms, 5×5×5 k-mesh, 10×10×10 k-mesh for the density of states): 18 s on 16 vCPUs (AMD EPYC)."]}}